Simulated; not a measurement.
{"formula": "GeSb2Te4", "space_group": "R3m", "property": "point defect", "of": {"defect": "Te vacancy", "site": ["Te", "3a", 0, 0, 0.4379]}, "method": {"name": "HSE06 supercell at one k-point, with the atoms held where r²SCAN+rVV10 left them after a search in PBEsol, and corrected for its size", "program": "VASP 6.6.1, with our DFT code for the band gap and the permittivities, and pydefect 0.10.1 for the correction", "known_error": "Seven anion vacancies' levels were 0.5 eV from measured ones on average."}, "notes": ["The remaining notes are on the crystal's structure and ground state.", "Without spin–orbit coupling, a narrow gap in r²SCAN+rVV10 of a compound of Sb, Te, Hg or Tl can be too wide as well as too narrow.", "With spin–orbit coupling a gap in r²SCAN+rVV10 is usually too narrow, so it needn't be nearer the real one than the gap without."], "caution": "Some of these results are doubtful; see the notes after them.", "values": {"host_band_gap_eV": 0.4}, "structure": {"cell": {"a": 4.243, "c": 41.948}, "sites": [["Ge", "3a", 0, 0, 0], ["Sb", "3a", 0, 0, 0.1452], ["Sb", "3a", 0, 0, 0.5739], ["Te", "3a", 0, 0, 0.2821], ["Te", "3a", 0, 0, 0.4379], ["Te", "3a", 0, 0, 0.7], ["Te", "3a", 0, 0, 0.8603]], "relaxed_in": "r²SCAN+rVV10", "starting_structure": "a calculated one from the Materials Project"}, "ground_state": {"method": "r²SCAN+rVV10", "program": "our DFT code", "energy_above_hull_meV_per_atom": 15, "magnetic_order": "none"}, "notes_on_the_results": {"notes": ["Charges from +2 to 0 were calculated, in a supercell of 49 atoms whose images lie 11.2 Å apart. There, at one mean-value k-point, away from Γ, VASP relaxed nine defect structures with PBEsol, and then, with r²SCAN+rVV10, the best at each charge that the defect held. A relaxation stops, often at its first step in the second functional, once it is predicted to gain under 4 meV more in the first or 8 meV in the second, and that gain is counted. One that runs out of steps may have up to 50 meV left. The size correction (after Kumagai and Oba) uses a static permittivity of 34 to 156 by axis, from our DFT code's perturbation theory with r²SCAN. That functional gives this crystal a direct gap of only 0.25 eV, so the permittivity is a rough one, from a coarse k-mesh that avoids the points of high symmetry. Of three sites it is on the one that is lowest at a charge of +2, by 0.09 and 0.20 eV in PBEsol. Its other charges were started only there, and on another site its levels may differ. Of the four sites that Te has, only three were calculated.", "VASP then ran HSE06 on two of the defect's structures and on the perfect cell, with the atoms held. Those are the states that were stable in r²SCAN or might become so, and the hybrid hasn't tested any other charge. The valence-band top is the perfect cell's highest level, moved by r²SCAN's step from its k-point to the true top, and the gap of 0.4 eV is HSE06's by our DFT code. Spin–orbit coupling is left out, and may narrow that gap by up to a few tenths of an eV.", "As the Fermi level rises through the gap, the defect's charge seems to go from +2 to 0. (+2/0) isn't settled: at a charge of +1, not every starting structure settled in the search for a distortion that traps its electron. Whatever that state's energy, the charges +2 and 0 cross 0.20 eV above the valence-band top and 0.20 eV below the conduction-band bottom. The charge of 0 may not be stable at all, since the state at a charge of +1 may lie lower. No negative state was found to be stable in the gap.", "Counting from the valence-band top, the study from r²SCAN+rVV10's energies, in the same gap, has no level in the gap.", "At a charge of +2, its 3 nearest Sb (at first 2.99 Å away) move about 0.2 Å outwards. At a charge of 0, its 3 nearest Sb (at first 2.99 Å away) move by up to 0.1 Å outwards and 0.3 Å inwards.", "No run was made at a negative charge, since the search stops where PBEsol shows no level of the defect's own for more electrons, so such a state isn't ruled out. Not every starting structure settled in the search for a distortion that traps an electron at a charge of +2, so a lower state at a charge of +1 may have been missed.", "The study in r²SCAN has these doubts, which the hybrid hasn't tested. A separate search, for the crystal's doping limits, found this defect lower, with a formation energy at the valence-band top of 0.72 eV at a charge of −2 and 0.34 eV at −3, though perhaps on another site. So a stable charge or a level may be missing or wrong here.", "The remaining notes are on the crystal's structure and ground state.", "Another structure of this formula, one from Alexandria in space group R-3m, lies 7 meV per atom below the crystal."]}, "run_times": {"this_property": ["Our DFT code, r²SCAN single point, 2 runs (7 atoms): 5 s (49 k-points) and 8 s (196 k-points) on 4 vCPUs (AMD EPYC 9R45).", "Our DFT code, r²SCAN single point with band energies, 4 runs (7 atoms): from 6 s (121 k-points, bands at 3 k-points) to 14 s (121 k-points, bands at 88 k-points) on 4 vCPUs, summing to 39 s.", "Our DFT code, HSE06 single point with band energies, 2 runs (7 atoms, 100 k-points, bands at 3 k-points): 74 to 80 s each on 16 vCPUs (AMD EPYC).", "Our DFT code, r²SCAN DFPT permittivity and Born charges with their ground state (7 atoms, 49 k-points): 4.8 min on 4 vCPUs (Intel Xeon 6975P-C).", "Our DFT code, r²SCAN DFPT Γ-point phonons with their ground state (7 atoms, 49 k-points): 14 min on 4 vCPUs (AMD EPYC 9R45).", "pydefect, finite-size charge corrections, 8 runs: 2 to 4 s each on 4 vCPUs, summing to 21 s.", "Its runs, timed or not, include those on the perfect crystal, and the semilocal search for the defect's structures."]}}